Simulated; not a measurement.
{"formula": "SrCoOSe", "space_group": "P6_3mc", "property": "electric field gradients and quadrupole couplings", "method": {"name": "r²SCAN", "program": "dft", "known_error": "In our tests on 74 crystals, none a known magnet or with a U, 83 quadrupole couplings lay typically 10% from the measured ones, but small ones can be far off, and in four salts with nearly degenerate d orbitals Fe's Mössbauer splittings were mostly 1.6 to 3 times too large."}, "notes": ["The gradients are for atoms at rest. Vzz is the tensor's principal value of largest size. A coupling is the size of eQVzz/h, for the isotope's tabulated quadrupole moment Q (Stone, IAEA, INDC(NDS)-0833, 2021).", "The gradients are those of the magnetic state, whose order, uneven filling of the orbitals or slight distortion can give a site a gradient or an asymmetry that the structure's symmetry forbids. Where it makes a site's atoms differ, the largest is given. An NQR line leaves out the hyperfine field of that order, which would split it.", "The remaining notes are on the crystal's structure and ground state.", "r²SCAN can choose the wrong magnetic order, or give one to a crystal that really has none.", "r²SCAN puts the magnetic metals Cr, Fe and Co too low in energy beside many of their compounds, so this crystal's energy above the hull may be too high."], "caution": "The crystal's structure or ground state is in some doubt; see the notes after the results.", "values": {"sites": {"Sr": {"Vzz_1e21_V_per_m2": 7.98, "asymmetry": 0.02, "isotope": "87Sr", "quadrupole_coupling_size_MHz": 58.9, "highest_NQR_line_MHz": 9.81}, "Co": {"Vzz_1e21_V_per_m2": 3.19, "asymmetry": 0.25, "Vzz_axis": "along c (towards a neighbouring O)", "isotope": "59Co", "quadrupole_coupling_size_MHz": 32.4, "highest_NQR_line_MHz": 6.89}, "O": {"Vzz_1e21_V_per_m2": 3.68, "asymmetry": 0.06, "isotope": "17O", "quadrupole_coupling_size_MHz": 2.28, "highest_NQR_line_MHz": 0.682}, "Se": {"Vzz_1e21_V_per_m2": -6.08, "asymmetry": 0.12}}}, "structure": {"cell": {"a": 4.02, "c": 11.441}, "sites": [["Sr", "2b", "1/3", "2/3", 0], ["Co", "2a", 0, 0, 0.2243], ["O", "2a", 0, 0, 0.0633], ["Se", "2b", "1/3", "2/3", 0.2966]], "relaxed_in": "r²SCAN", "starting_structure": "a calculated one from the Alexandria database"}, "ground_state": {"method": "r²SCAN", "program": "dft", "energy_above_hull_meV_per_atom": 23, "magnetic_order": "antiferromagnetic"}, "notes_on_the_results": {"notes": ["By Löwdin's projections, Co's d orbitals hold 7.45 electrons, and dxy + dx²−y² − (dxz + dyz)/2 − dz² is +0.36, with z along the axis of Vzz. These counts move charge from anions to cations, so they compare only between sites with like neighbours, and to about 0.03 electron. A positive imbalance makes Vzz more positive, but uneven p orbitals, which aren't counted, often outweigh it.", "The remaining notes are on the crystal's structure and ground state.", "A non-collinear magnetic order, of which none was calculated, is likely to be lower.", "In its magnetic order, a distortion shifts atoms by up to 0.01 Å, which is averaged out in the structure that is given.", "Without a U, the gap in r²SCAN of a compound with moments on an open d shell can be several times too narrow."]}, "run_times": {"this_property": ["r²SCAN single point with electric field gradients (32 atoms, 144 k-points, spin-polarised): 2.7 min on 16 vCPUs (AMD EPYC).", "r²SCAN single point (32 atoms, 144 k-points, spin-polarised): 2.4 min on 16 vCPUs (AMD EPYC).", "Together these used 82 vCPU-minutes."]}}